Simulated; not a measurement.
{"formula": "Ca3Mg4", "space_group": "I4/mmm", "property": "plasma frequency and Fermi velocity", "method": {"name": "r²SCAN", "program": "The DFT code and BoltzTraP2 26.3.1", "known_error": "In our tests on 28 metals, its plasma frequencies missed the measured ones by 13% in the median and were mostly too high, most of all in the magnets Fe and FeSn, at 1.7 and 2.6 times the measured."}, "notes": ["BoltzTraP2 interpolated the bands from 1596 irreducible k-points. The sums over the Fermi surface are at 300 K, without spin–orbit coupling. The plasma frequency is Drude's, unscreened. All electrons are taken to have one mean free path λ, which isn't calculated. Correlations that make electrons heavier are left out."], "structure": {"cell": {"a": 3.721, "c": 30.558}, "sites": [["Ca", "2a", 0, 0, 0], ["Ca", "4e", 0, 0, 0.2992], ["Mg", "4e", 0, 0, 0.1269], ["Mg", "4e", 0, 0, 0.4264]], "relaxed_in": "r²SCAN", "starting_structure": "a calculated one from the Alexandria database"}, "values": {"plasma_frequency_eV": 4.98, "rms_fermi_velocity_1e5_m_per_s": 7.42, "resistivity_times_mean_free_path_1e-16_ohm_m2": 15.5, "lowest_plasma_frequency_eV": 4.86, "highest_plasma_frequency_eV": 5.04, "resistivity_times_mean_free_path_along_best_axis_1e-16_ohm_m2": 14.7, "resistivity_times_mean_free_path_along_worst_axis_1e-16_ohm_m2": 16.0}, "ground_state": {"method": "r²SCAN", "program": "dft", "energy_above_hull_meV_per_atom": 67, "magnetic_order": "none"}, "notes_on_the_results": {"notes": ["The plasma frequency is 5.04 eV in the ab plane and 4.86 along c, with a root mean square of 4.98. On their own k-mesh, these sums have 0.52 states per eV and atom at the Fermi level.", "The resistivity times λ is 16.0 × 10⁻¹⁶ Ω m² in the ab plane and 14.7 along c, with a harmonic mean of 15.5."]}, "run_times": {"this_property": ["r²SCAN single point with band energies (7 atoms, 256 k-points, bands at 45 k-points): 8 s on 4 vCPUs (AMD EPYC).", "r²SCAN single point with band energies, 6 runs (7 atoms, 256 k-points): from 9 s (bands at 132 k-points) to 21 s (bands at 1,596 k-points) on 16 vCPUs (AMD EPYC), summing to 89 s.", "BoltzTraP2, band interpolation and Boltzmann transport, 4 runs (7 atoms, 6 bands): from 11 s (132 irreducible k-points) to 31 s (1,596 irreducible k-points) on 4 vCPUs, summing to 69 s.", "Together these used 29 vCPU-minutes."]}}